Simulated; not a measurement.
{"formula": "Cu2Cr3TaS8", "space_group": "Pmna", "property": "altermagnetism and spin splitting", "method": {"name": "r²SCAN", "program": "dft", "known_error": "Its classing of a given order agreed with a second analysis for all 137 antiferromagnets in our tests, so it is as sure as the calculated order and structure."}, "notes": ["The values leave out spin–orbit coupling.", "The remaining notes are on the crystal's structure and ground state.", "r²SCAN can choose the wrong magnetic order, or give one to a crystal that really has none."], "caution": "The crystal's structure or ground state is in some doubt; see the notes after the results.", "structure": {"cell": {"a": 7.086, "b": 6.976, "c": 9.936}, "sites": [["Cu", "4h", 0, 0.2346, 0.3735], ["Cr", "2a", 0, 0, 0], ["Cr", "4g", 0.25, 0.7451, 0.25], ["Ta", "2d", 0, 0.5, 0], ["S", "4h", 0, 0.025, 0.7594], ["S", "4h", 0, 0.4948, 0.7541], ["S", "8i", 0.2401, 0.2469, 0.9936]], "relaxed_in": "r²SCAN", "starting_structure": "a calculated one from the Materials Project"}, "values": {"is_altermagnet": false, "largest_spin_moment_within_a_sphere_μB": 2.74, "best_other_order_less_best_altermagnet_meV_per_magnetic_atom": -11}, "ground_state": {"method": "r²SCAN", "program": "dft", "energy_above_hull_meV_per_atom": 0, "magnetic_order": "antiferromagnetic"}, "notes_on_the_results": {"notes": ["In the calculated order, spins are parallel out to 3.54 Å, and opposed in all of the Cr1–Cr2 pairs at 6.03 Å and in all of the Cr2–Cr2 pairs at 6.03 Å. An element's sites are numbered as they come in the structure. The real crystal's pattern can be another.", "It isn't an altermagnet, since a translation takes one spin's atoms to the other's, which makes the two spins' bands the same at every k-point. Of the orders that were searched, the best altermagnet lies 11 meV per Cr higher. That compares the best order of each sort on the structure and k-points of the search's rougher runs, and so leaves out what each gains by relaxing.", "The remaining notes are on the crystal's structure and ground state.", "The crystal's relaxation began in space group P222_1 with 28 atoms in the primitive cell, and ended within 0.03 Å of the higher symmetry of space group Pmna.", "The ground state's band edges weren't searched for again with spin–orbit coupling, so its gap with that may be too wide.", "Calculated moments can open a gap as narrow as this crystal's in one that is really a metal, as r²SCAN's do in TaSe₂, though a real gap may also be wider."]}}